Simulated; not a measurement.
{"formula": "GdReB4", "space_group": "Pbam", "property": "magnetic moments under pressure", "method": {"name": "r²SCAN, from cells of slightly less and more volume with the shape and atoms relaxed, at 0 K", "program": "dft", "known_error": "In our tests of r²SCAN on three strongly magnetic metals, the net moment's fall with pressure was within 12% of the measured one in two of them, but three times too small in YFe₂, and in 29 crystals whose d ln m/d ln V was 1 or more, another meta-GGA found no magnetic order in half, and typically differed by a factor of two in the rest."}, "notes": ["The values leave out spin–orbit coupling.", "The remaining notes are on the crystal's structure and ground state.", "r²SCAN can choose the wrong magnetic order in a metal."], "caution": "The crystal's structure or ground state is in some doubt; see the notes after the results.", "values": {"log_moment_slope_with_log_volume": 0.05, "hydrostatic_bulk_modulus_GPa": 233}, "structure": {"cell": {"a": 5.99, "b": 11.589, "c": 3.626}, "sites": [["Gd", "4g", 0.1254, 0.1505, 0], ["Re", "4g", 0.1312, 0.4135, 0], ["B", "4h", 0.0235, 0.6912, 0.5], ["B", "4h", 0.1133, 0.5468, 0.5], ["B", "4h", 0.1381, 0.9683, 0.5], ["B", "4h", 0.2149, 0.8159, 0.5]], "relaxed_in": "r²SCAN", "starting_structure": "a calculated one from the Materials Project"}, "ground_state": {"method": "r²SCAN", "program": "dft", "energy_above_hull_meV_per_atom": 0, "magnetic_order": "antiferromagnetic", "kind_of_order_is_decided_in_this_method": false}, "notes_on_the_results": {"notes": ["With 2% less and more volume (steps of 0.02 in ln V), and the shape and atoms relaxed, in the same magnetic order, the pressure changes by +4.86 and −4.48 GPa, which is a bulk modulus of 233 GPa. Each 1% of volume changes a by 0.33%, b by 0.32% and c by 0.35%.", "The integral of the spin density's size, which is 1.21 μB per atom, changes by −0.09% when squeezed and by +0.09% when stretched, so d ln m/d ln V is 0.05.", "The remaining notes are on the crystal's structure and ground state.", "The magnetic order is undecided, since the lowest states are too close to rank with confidence."]}, "run_times": {"this_property": ["r²SCAN relaxation in a fixed cell, 6 runs (48 atoms, 180 k-points, spin-polarised): from 59 s (2 steps) to 2.0 min (4 steps) on 16 vCPUs (AMD EPYC), summing to 8.7 min."]}}